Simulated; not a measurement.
{"formula": "La21Mn8Sn7C12", "space_group": "Fm-3m", "property": "a calculation that gave no result", "of": {"calculation": "magnetocrystalline anisotropy", "settings": {"functional": "r2SCAN", "self-consistent": false}}, "method": {"name": "magnetocrystalline anisotropy, for the crystal as relaxed in r²SCAN", "program": "dft"}, "notes": ["The remaining notes are on the crystal's structure and ground state.", "r²SCAN can give a metal moments that are too large, or that the real one lacks, and can choose the wrong order."], "caution": "The crystal's structure or ground state is in some doubt; see the notes after the results.", "structure": {"cell": {"a": 16.646}, "sites": [["La", "4a", 0, 0, 0], ["La", "32f", 0.1336, 0.1336, 0.1336], ["La", "48i", 0.5, 0.1678, 0.1678], ["Mn", "32f", 0.308, 0.308, 0.308], ["Sn", "4b", 0.5, 0.5, 0.5], ["Sn", "24e", 0.2092, 0, 0], ["C", "48g", 0.1109, 0.25, 0.25]], "relaxed_in": "r²SCAN", "starting_structure": "a measured one from the Crystallography Open Database"}, "ground_state": {"method": "r²SCAN", "program": "dft", "energy_above_hull_meV_per_atom": 0, "magnetic_order": "antiferromagnetic", "kind_of_order_is_decided_in_this_method": false}, "notes_on_the_results": {"notes": ["It gave no orbital moments. Spin–orbit coupling is added to the collinear state by second variation. In r²SCAN the spin moments within atomic spheres are Mn ±2.17, C ±0.14 μB. The crystal and its order are cubic, so to second order in the coupling no direction is favoured. The fourth-order constant that is left isn't calculated. In a metal it is usually some hundredths of a MJ/m³, but can be much more where an atom has a large orbital moment. Orbital moments within atomic spheres are all under 0.002 μB. The finest k-mesh has 64 points, with 593 empty bands and a smearing of 0.1 eV.", "The remaining notes are on the crystal's structure and ground state.", "The magnetic order is undecided, since the lowest states are too close to rank with confidence.", "Against the structure on which the magnetic orders were first compared, the lowest one's relaxation shifts atoms by up to 0.06 Å."]}, "run_times": {"this_calculation": ["r²SCAN single point with force-theorem magnetic anisotropy (48 atoms, 4×4×4 k-mesh, spin-polarised): 18 min on 16 vCPUs (AMD EPYC)."]}}